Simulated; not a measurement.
{"formula": "C17H12O4", "space_group": "P-1", "property": "relaxed structure and formation energy", "method": {"name": "r²SCAN+rVV10", "program": "dft", "known_error": "On molecular and organic crystals with hydrogen in our tests, none with a Hubbard U, it put 14 formation energies 0.1 eV per atom below their measured enthalpies, and made volumes 5% too small, on average. Its competing phases and elements may have used any of our builds. Put on one zero, their energies agreed within 0.13 meV per atom in nine of ten, but about one magnetic run in fifty ended in another state."}, "notes": ["The hull is built from a list of measured and predicted phases of these elements, in the same method. Most of those were relaxed by a learned potential and then loosely by DFT, which in a few left the potential's cell as it was.", "The formation energy leaves out zero-point energy, which matters with so much hydrogen.", "The cohesive energy is relative to free atoms, and not to free molecules.", "An organic compound can lie far above the hull and still keep, since its bonds change only over high barriers.", "The groups are judged by their atoms' distances, and leave out bonds to metals.", "A label such as C1 counts that element's sites, in the structure's order.", "The formation energy is relative to graphite, H₂ molecules and O₂ molecules.", "Our list of phases has no other structure of this formula, so none was compared.", "In a crystal of molecules, the gap in r²SCAN+rVV10 was typically 35 to 45% narrower than by G₀W₀ in our tests."], "structure": {"cell": {"a": 7.283, "b": 9.642, "c": 11.284, "alpha": 63.88, "beta": 77.18, "gamma": 63.06}, "sites": [["C", "2i", 0.1018, 0.3777, 0.3737], ["C", "2i", 0.106, 0.272, 0.5063], ["C", "2i", 0.2377, 0.4569, 0.323], ["C", "2i", 0.2404, 0.2504, 0.5902], ["C", "2i", 0.2415, 0.1452, 0.7316], ["C", "2i", 0.2442, 0.1542, 0.9365], ["C", "2i", 0.2506, 0.9, 0.9288], ["C", "2i", 0.253, 0.984, 0.7869], ["C", "2i", 0.247, 0.9921, 1.0034], ["C", "2i", 0.2468, 0.2447, 0.0053], ["C", "2i", 0.2518, 0.9183, 0.1416], ["C", "2i", 0.2493, 0.1676, 0.1423], ["C", "2i", 0.2518, 0.0061, 0.2104], ["C", "2i", 0.2565, 0.4133, 0.9378], ["C", "2i", 0.2822, 0.8842, 0.7086], ["C", "2i", 0.3738, 0.434, 0.4059], ["C", "2i", 0.3719, 0.3345, 0.5395], ["H", "2i", 0.0002, 0.7894, 0.4537], ["H", "2i", 0.0101, 0.5991, 0.6897], ["H", "2i", 0.14, 0.8745, 0.7046], ["H", "2i", 0.2381, 0.5361, 0.2188], ["H", "2i", 0.2389, 0.5931, 0.9798], ["H", "2i", 0.2528, 0.2354, 0.1963], ["H", "2i", 0.2574, 0.7913, 0.1908], ["H", "2i", 0.2562, 0.9503, 0.3173], ["H", "2i", 0.3377, 0.9378, 0.6081], ["H", "2i", 0.3927, 0.7547, 0.7572], ["H", "2i", 0.4835, 0.4915, 0.3649], ["H", "2i", 0.4724, 0.32, 0.6057], ["O", "2i", 0.2205, 0.4851, 0.0224], ["O", "2i", 0.2368, 0.2285, 0.8035], ["O", "2i", 0.2564, 0.7544, 0.9872], ["O", "2i", 0.2953, 0.4774, 0.8209]], "relaxed_in": "r²SCAN+rVV10", "before_relaxation": {"source": "a measured one from the Crystallography Open Database", "space_group": "P-1", "cell": {"a": 7.276, "b": 9.655, "c": 11.309, "alpha": 65.96, "beta": 79.75, "gamma": 68.29}, "sites": [["C", "2i", 0.085, 0.3712, 0.3837], ["C", "2i", 0.0903, 0.2697, 0.5127], ["C", "2i", 0.225, 0.4448, 0.3323], ["C", "2i", 0.2342, 0.2459, 0.5909], ["C", "2i", 0.2394, 0.142, 0.7298], ["C", "2i", 0.2471, 0.1545, 0.9331], ["C", "2i", 0.2487, 0.9048, 0.9206], ["C", "2i", 0.2489, 0.9861, 0.7816], ["C", "2i", 0.249, 0.9967, 0.9966], ["C", "2i", 0.2526, 0.2451, 0.0029], ["C", "2i", 0.2543, 0.928, 0.1318], ["C", "2i", 0.2552, 0.1725, 0.1362], ["C", "2i", 0.2568, 0.015, 0.2004], ["C", "2i", 0.2644, 0.4115, 0.9372], ["C", "2i", 0.2678, 0.8903, 0.7009], ["C", "2i", 0.3666, 0.4226, 0.4084], ["C", "2i", 0.3714, 0.3244, 0.5379], ["H", "2i", 0.003, 0.7824, 0.4531], ["H", "2i", 0.0139, 0.6107, 0.6681], ["H", "2i", 0.1433, 0.8766, 0.7021], ["H", "2i", 0.2233, 0.5103, 0.245], ["H", "2i", 0.2521, 0.5681, 0.9842], ["H", "2i", 0.2558, 0.2307, 0.1844], ["H", "2i", 0.2562, 0.8224, 0.175], ["H", "2i", 0.2597, 0.9689, 0.2903], ["H", "2i", 0.305, 0.9461, 0.6134], ["H", "2i", 0.3672, 0.7869, 0.7357], ["H", "2i", 0.4607, 0.4738, 0.373], ["H", "2i", 0.4675, 0.3111, 0.5896], ["O", "2i", 0.2307, 0.4825, 0.0201], ["O", "2i", 0.239, 0.226, 0.8023], ["O", "2i", 0.2514, 0.7642, 0.976], ["O", "2i", 0.3009, 0.473, 0.8251]]}}, "values": {"formation_energy_eV_per_atom": -0.219, "energy_above_hull_meV_per_atom": 208, "cohesive_energy_eV_per_atom": 5.39, "band_gap_eV": 2.78, "gap_is_direct": false, "least_direct_gap_eV": 2.85, "density_g_per_cm3": 1.47, "volume_Å3_per_atom": 9.61, "magnetic_order": "none", "covalent_groups_of_non_metals_per_formula_unit": {"C17H12O4": 1}, "dimensions_of_bonding": 0, "is_polar": false, "nearest_neighbours_Å": {"H–O": 1.0, "C–H": 1.08, "C–O": 1.22, "C–C": 1.37}, "neighbours": {"C1, C2, C3, C11, C12, C13, C16 and C17": "1 H at 1.08 Å and 2 C at 1.38 to 1.40 Å (C–C–C 120 to 122°)", "C4, C8, C9 and C10": "3 C at 1.37 to 1.49 Å", "C5, C6 and C7": "1 O at 1.24 to 1.36 Å and 2 C at 1.37 to 1.47 Å", "C14": "2 O at 1.22 and 1.33 Å (124° apart) and 1 C at 1.49 Å", "C15": "3 H at 1.09 Å and 1 C at 1.49 Å", "H1, H2, H3, H4, H6, H7, H8, H9, H10, H11 and H12": "1 C at 1.08 to 1.09 Å", "H5": "1 O at 1.00 Å, facing 1 O at 1.66 Å (O–H···O 152°)", "O1": "1 H at 1.00 Å and 1 C at 1.33 Å", "O2": "2 C at 1.35 and 1.36 Å (121° apart)", "O3 and O4": "1 C at 1.22 to 1.24 Å"}, "lowest_mixture_of_other_formulas": [{"formula": "C", "share_of_atoms": 0.485}, {"formula": "H2O", "space_group": "R-3", "share_of_atoms": 0.364, "formation_energy_eV_per_atom": -1.067, "structure_is_from": "the Materials Project"}, {"formula": "CH4", "space_group": "I-43m", "share_of_atoms": 0.151, "formation_energy_eV_per_atom": -0.258, "structure_is_from": "the Materials Project"}], "energy_above_that_mixture_meV_per_atom": 208}, "measured": ["Measured at 298 K: a = 7.276 Å, b = 9.655 Å, c = 11.309 Å, α = 65.96°, β = 79.75° and γ = 68.29° (Hong et al., Acta Crystallographica E, 2008; COD 2218032). The relaxed volume is 5.9% smaller. In the measured cell, the relaxed fractional coordinates put every atom but H within 0.17 Å of its measured place, and every H within 0.34 Å. A measured place of H is often rough, above all where it was found with X-rays, which hardly see H and put it too near the atom that it is bonded to."], "notes_on_the_results": {"notes": ["DFT reaches this structure both by itself and after a learned potential has taken the relaxation's first steps. No distortion of lower symmetry was looked for, except any that an order of spins or orbitals brings, so the crystal may be unstable against one.", "Its volume ends 6% smaller than in the measured structure from which it began. The calculation leaves out thermal and zero-point expansion.", "The strongest bonds, judged by their lengths, form separate C₁₇H₁₂O₄ groups, and the shortest contact between those is H–O at 1.66 Å. Between atoms other than H it is O–O at 2.58 Å.", "No moments survive from a start with parallel spins.", "The band gap is indirect, from the zone-boundary point k = (0.5, 0.5, 0.5) to a point near k = (−0.03, 0.29, 0.53). The least direct gap lies at a point near k = (0.28, 0.28, 0.47). Here k is in the reciprocal axes of the conventional cell."]}, "run_times": {"relaxation_and_ground_state": ["The learned potential PET-MAD, first guess at the structure, which DFT may not use (66 atoms): 56 s on 4 vCPUs (AMD EPYC).", "r²SCAN+rVV10 single point, 2 runs (66 atoms, 18 k-points, spin-polarised): 10 to 19 s each on 16 vCPUs.", "r²SCAN+rVV10 relaxation, 5 runs (66 atoms): from 10 s (18 k-points, 2 steps) to 24 s (18 k-points, 15 steps) on 16 vCPUs, summing to 87 s.", "r²SCAN+rVV10 single point with band energies, 3 runs (66 atoms, 18 k-points): from 26 s (bands at 86 k-points) to 43 s (bands at 30 k-points) on 16 vCPUs, summing to 1.8 min.", "Together these used 63 vCPU-minutes."]}}